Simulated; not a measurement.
{"formula": "CsSnCl3", "space_group": "Pm-3m", "property": "an insulator's gap by self-consistent GW, the same whatever the starting functional", "method": {"name": "QSGW, starting from the crystal as relaxed in r²SCAN+rVV10", "program": "VASP 6.6.1; our DFT code", "as_run": ["QSGW, by VASP on top of our DFT code's G₀W₀, on the structure that r²SCAN+rVV10 relaxed in our DFT code, without spin–orbit coupling or phonons. Starting from HSE06, the levels and orbitals are iterated in both G and the screening."], "by_quantity": ["band gap, least direct gap: QSGW"], "in_general": "Quasiparticle self-consistent GW iterates the levels and orbitals until they reproduce themselves, so it doesn't depend on the starting functional. Its screening lacks the attraction between electrons and holes and is too weak, so its gaps were 0.55 eV wider than measured ones on average over 154 crystals (Großmann and colleagues, 2025). Spin–orbit coupling and phonons, which both narrow gaps, are left out. Our DFT code calculates the first step and VASP the further cycles. Our own scripts extrapolate the first step in plane waves and k-points, add the cycles' change, corrected for their coarse mesh, and interpolate onto denser bands."}, "notes": ["QSGW, by VASP on top of our DFT code's G₀W₀, on the structure that r²SCAN+rVV10 relaxed in our DFT code, without spin–orbit coupling or phonons. Starting from HSE06, the levels and orbitals are iterated in both G and the screening."], "structure": {"cell": {"a": 5.521}, "sites": [["Cs", "1a", 0, 0, 0], ["Sn", "1b", 0.5, 0.5, 0.5], ["Cl", "3c", 0, 0.5, 0.5]], "relaxed_in": "r²SCAN+rVV10", "starting_structure": "a calculated one from the Materials Project"}, "values": {"band_gap_by_QSGW_in_eV": 2.5, "least_direct_gap_by_QSGW_in_eV": 2.5}, "notes_on_the_results": {"notes": ["Band gap by QSGW: 2.50 eV, direct, at R.", "Between the two edge states HSE06 gives a gap of 1.15 eV, one step of GW from it gives 2.05 and QSGW gives 2.50.", "Spin–orbit coupling narrows r²SCAN's gap by 0.35 eV, which isn't included."], "on_the_method": {"caveats": ["The numerical error is about ±0.10 eV, its largest part from the first step's extrapolations."], "uncertainty_of_the_calculation": {"band gap": "0.1 eV"}}}, "run_times": {"this_calculation": ["Our DFT code, G₀W₀@HSE06 quasiparticle energies with their ground state, 2 runs (5 atoms, 404 bands, 100 eV screening cutoff): 48 s (32 k-points) and 70 s (54 k-points) on 4 vCPUs (Intel Xeon).", "Our DFT code, G₀W₀@HSE06 quasiparticle energies with their ground state (5 atoms, 128 k-points, 404 bands, 100 eV screening cutoff): 18 s on 16 vCPUs (AMD EPYC).", "Our DFT code, G₀W₀@r²SCAN quasiparticle energies with their ground state, 3 runs (5 atoms, 2 k-points): from 9 s (404 bands, 100 eV screening cutoff) to 41 s (1,628 bands, 260 eV screening cutoff) on 4 vCPUs (Intel Xeon), summing to 76 s.", "Our DFT code, G₀W₀@r²SCAN quasiparticle energies with their ground state (5 atoms, 2 k-points, 3,083 bands, 400 eV screening cutoff): 25 s on 16 vCPUs (AMD EPYC).", "Our DFT code, r²SCAN+rVV10 single point with band energies (5 atoms, 128 k-points, bands at 16 k-points): 8 s on 4 vCPUs (Intel Xeon).", "Our DFT code, r²SCAN single point, 2 runs (5 atoms): 5 s (256 k-points) and 6 s (54 k-points) on 4 vCPUs (AMD EPYC).", "Our DFT code, r²SCAN single point with band energies, 2 runs (5 atoms, 128 k-points): 6 s (bands at 48 k-points) and 6 s (bands at 2 k-points) on 4 vCPUs (AMD EPYC).", "Our DFT code, r²SCAN+SOC single point with band energies (5 atoms, 5×5×5 k-mesh, with a search for the band edges over many further k-points): 10 s on 16 vCPUs (Intel Xeon)."]}}